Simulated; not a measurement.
{"formula": "EuPO4", "space_group": "P2_1/c", "property": "the elastic constants, and the bulk, shear and Young's moduli", "method": {"name": "small strains, starting from the crystal as relaxed in LAK", "program": "VASP 6.6.1", "run_in": "LAK", "as_run": ["VASP strained the relaxed crystal, in LAK."], "in_general": "The cell is strained slightly along each independent direction, its atoms are relaxed, and the elastic constants are read from the stresses, in the ground state's own method and magnetic order. The moduli are Hill's means for a dense polycrystal at 0 K. They say how a perfect crystal gives at first, and nothing of when it yields or breaks. Our DFT code, VASP or ABINIT gives the forces and stresses, and our own scripts fit the constants to them. Outside our DFT code they also relax the atoms, and they correct VASP's stress for its cutoff."}, "notes": ["VASP strained the relaxed crystal, in LAK."], "values": {"bulk_modulus_in_GPa": null, "shear_modulus_in_GPa": null, "Young's_modulus_in_GPa": null}, "structure": {"cell": {"a": 6.409, "b": 6.954, "c": 8.121, "beta": 126.4}, "sites": [["Eu", "4e", 0.1843, 0.1582, 0.2786], ["P", "4e", 0.3095, 0.6622, 0.1974], ["O", "4e", 0.12, 0.6659, 0.6179], ["O", "4e", 0.1894, 0.5057, 0.2505], ["O", "4e", 0.3387, 0.6028, 0.0298], ["O", "4e", 0.4118, 0.2118, 0.1223]], "relaxed_in": "LAK", "starting_structure": "a measured one from the Crystallography Open Database"}, "notes_on_the_results": {"notes": ["Stiffness: no result. A strained cell's calculation didn't finish."]}, "run_times": {"this_calculation": ["The learned potential PET-OMat, finite-difference Hessian to precondition DFT's relaxation, 6 runs (24 atoms): 13 to 17 s each on 4 vCPUs (AMD EPYC), summing to 93 s.", "VASP, LAK relaxation in a fixed cell for the elastic constants, 3 runs (24 atoms, 392 k-points, spin-polarised): from 2.3 h (6 steps) to 3.1 h (4 steps) on 32 vCPUs (AMD EPYC), summing to 8.1 h.", "VASP, LAK relaxation in a fixed cell for the elastic constants, unfinished (24 atoms, 392 k-points, spin-polarised): 5.0 h on 32 vCPUs (Intel Xeon).", "Together these used 419 vCPU-hours."]}}